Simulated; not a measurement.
{"step": "MoO2I2* → MoO2I* + I*", "covered_by": "Si*, 12 in the cell, or 10.7 a nm²", "face": "Mo(110)", "about": "Part of a network of reactions for the thermal atomic layer deposition of Mo on itself. The slab was cut from the crystal at rev-vdW-DF2's lattice (a = 3.149 Å), and is 6.7 Å thick, with its lowest 50% of atoms held. In rev-vdW-DF2's tests of this slab with Cl, CO and an adatom, a finer k-mesh than the energies' moved an energy of adsorption by up to 0.03 eV (1.5%), a wider cell (where the site was the same) by 0.02 eV (0.8%), and more held layers by 0.02 eV (0.9%), where the percentages are of those energies' mean size. ", "method": "Plane-wave PAW DFT in our DFT code. rev-vdW-DF2 made the structures and vibrations, from starts that learned potentials proposed, and r²SCAN+rVV10, optB88-vdW and RPBE are single points on those structures. optB88-vdW is close kin to rev-vdW-DF2, so their agreement shows little. RPBE has no dispersion, so it binds large fragments too weakly, to the slab and to each other. A star marks what is adsorbed. Energies are electronic, with no zero-point energy unless they say so. PET-MAD ran with D3 dispersion. The slab is Mo64, with its lowest 32 atoms held, in a cell of 1.12 nm² by 25 Å, with a dipole correction. Its k-mesh is 2×2 shifted for structures and 3×3 for energies, which are extrapolated from a Gaussian smearing of 0.2 eV. Each energy had a search for lower electronic states. rev-vdW-DF2's also tested for a magnet, and the other methods have spin only where it found one. In a bond or a structure the slab's atoms are marked (s) and the layer's (l), and z is from the slab's highest atom under the layer alone. Atoms count as bonded within 1.22 times the sum of their covalent radii plus 0.1 Å, and hollows of different stacking aren't told apart. Wavenumbers are with the slab held still, so by the reduced mass the stretch of a bond to one of its atoms is too low, by up to about half where that atom is much the lighter. The layer is held still too, so the stretch of a heavy atom's bond to one of its light atoms can be several times too low. The layer serves as the surface. Its atoms stay near their places in the lowest arrangement found in which all touch the slab, and none of the slab's moves by over about 1.8 Å. Each energy is taken against that layer alone. Whatever the equation names is added to the whole layer. Whether such a layer would form, or last at a process's temperature, isn't tested here. Each reactant and product is at its lowest found, in a cell of its own with the whole layer.", "the_layer_alone_in_rev-vdW-DF2": {"copies_by_their_bonds": {"Si to 4 Mo": 8, "Si to 3 Mo": 4}, "contacts_of_bonding_length_between_copies": {"Si–Si": 12}}, "search": "The learned potential PET-MAD began 18 scans and 40 guesses with the bonds half made, and refined the lowest. DFT tried 3 of its lowest paths, and a lower one may exist. Moves between sites are taken to be faster than the step.", "known_errors": ["Against 15 barriers of small molecules on Ru, Rh, Ir and NiAl, derived from measurements (three are those of functionals that match molecular beams, one of them RPBE), the mean absolute error was 0.41 eV (46% of the mean size) in rev-vdW-DF2, 0.50 (55%) in r²SCAN+rVV10, 0.35 (39%) in optB88-vdW and 0.16 (18%) in RPBE. On average rev-vdW-DF2 put the 7 from the gas 0.56 eV (77%) too low, the 5 splittings on the surface 0.29 eV (31%) too low and the 3 recombinations 0.28 eV (22%) too high. In rev-vdW-DF2, 29 differences between them of over 0.2 eV (0.87 on average) were 58% off, and 86% had the right sign. So rev-vdW-DF2 missed our pass mark (0.2 eV and 25%, with differences under 50% off and 85% right in sign). RPBE met it. Trends between faces are barely tested. No measured case had a halogen, a precursor or a large ligand, or was on Mo or a silicide.", "In all 26 whole reactions that were checked against tabulated enthalpies (of metal halides, carbonyls and RuO₄), all four methods put the way from the gaseous precursor to the film too far uphill, by a mean 1.6 to 1.9 eV a molecule (47% to 57% of the mean size). Their spread doesn't show this error, and how it's shared among the steps is unknown.", "That check is of clean faces. Among spectators only two values were checked, water's binding among O on Ru and CO's barrier to burning among O on Rh (with 0.44 of a layer, against the measured 0.5), and the mean absolute error was 0.18 eV (20% of the mean size) in rev-vdW-DF2, 0.33 (37%) in r²SCAN+rVV10, 0.18 (21%) in optB88-vdW and 0.27 (30%) in RPBE. These are too few for a pass.", "A lower arrangement may exist. A fragment that is no step's reactant has seldom had such a start.", "Of 161 random states and tops on covered faces, a search twice as long from another seed found one lower by over 0.1 eV for 29 (18%), by 1.12 eV at most, and only a higher one for 25. It found one for 1 of the 2 that had none.", "In 14 random cases with no spin in the narrower cells, VASP's r²SCAN+rVV10 gave the saddles' heights over their two ends within 0.008 eV of this program's on average (1.0% of their mean size), and 0.04 eV at worst."], "outcome": "On the lowest proposed path DFT found no saddle, and its products relaxed straight back to the reactants. The path may rise further, so the barrier is a lower bound for it. The top is no stationary point: DFT relaxed it with its reacting coordinates held where PET-MAD's path was highest, and with springs on any other bond within the adsorbate that was about to part.", "top_above_the_free_molecule_eV": {"covered": {"rev-vdW-DF2": -3.26, "r²SCAN+rVV10": -3.91, "optB88-vdW": -3.09, "RPBE": -1.41, "range": "2.50 eV, 86% of their mean size (0.82 eV without RPBE)", "signs": "agree"}, "clean": {"rev-vdW-DF2": -5.93, "r²SCAN+rVV10": -6.62, "optB88-vdW": -5.85, "RPBE": -3.69}}, "in_rev-vdW-DF2": {"apart": {}, "along_the_path": {"before": {"eV_against_the_top_on_the_structures_mesh": -0.18, "parting_Mo1–I3_Å": 3.05, "bonded": "Mo to 4 Mo and 5 Si; I to 1 Si (×2); O to 2 Si; O to 1 Si"}, "top": {"eV_against_the_top_on_the_structures_mesh": 0.0, "parting_Mo1–I3_Å": 3.7, "bonded": "Mo to 4 Mo and 5 Si; I to 1 Si (×2); O to 2 Si; O to 1 Si"}}, "at_the_top": {"bonds_to_the_slab_Å": {"Mo1–Mo(s)": [2.61, 2.91, 3.24, 3.31], "Mo1–Si(l)": [2.69, 2.73, 2.88, 2.9, 3.02], "I2–Si(l)": [2.66], "I3–Si(l)": [2.54], "O4–Si(l)": [1.72, 1.86], "O5–Si(l)": [1.65]}, "own_bonds_Å": {"Mo1–I2": 2.98, "Mo1–O4": 2.24, "Mo1–O5": 2.03}, "bader_charge_e": -2.69, "bader_charges_e": {"Mo1": 0.86, "I2": -0.27, "I3": -0.36, "O4": -1.55, "O5": -1.36}, "work_function_eV": {"the_layer_alone": 5.19, "with_it": 4.89}, "structure_Å": "Mo1 0.00 0.00 2.28; I2 0.21 -2.18 4.30; I3 -0.98 2.91 4.34; O4 -2.11 -0.25 3.00; O5 1.80 0.42 3.13; Mo(s) -0.70 -1.10 0.02; Mo(s) -1.58 1.48 -0.13; Mo(s) 2.00 -1.07 -0.14; Mo(s) 1.12 1.51 0.05; Si(l) -2.90 0.69 1.80; Si(l) -2.21 -1.83 2.04; Si(l) 2.86 0.28 1.88; Si(l) 1.06 -2.43 1.80; Si(l) -0.61 2.63 1.85"}}, "notes": ["MoO2I2* has no energy on this layer, as no state was found in which both stay whole."], "run_times": ["a search for a fragment's layers with the learned potential PET-MAD (89 atoms): 1,412 s on 16 vCPUs (AMD EPYC).", "anneals by molecular dynamics, and relaxations with a learned potential, and not DFT (76 atoms): 113 s on one shared H100.", "relaxations with a learned potential, and not DFT (76 atoms): 1 s on one shared H100.", "rev-vdW-DF2 relaxation of a slab in our DFT code, 5 runs (76 atoms): 47 to 101 s each on 16 vCPUs (AMD EPYC, Intel Xeon).", "rev-vdW-DF2 single point on a slab in our DFT code, with a search for lower electronic states, 4 runs (76 to 81 atoms): 22 to 361 s each on 16 vCPUs (AMD EPYC).", "a search for a fragment's poses with the learned potential PET-MAD (81 atoms): 822 s on 16 vCPUs (AMD EPYC).", "a search for a step's saddles with the learned potential PET-MAD (81 atoms): 1,747 s on 16 vCPUs (AMD EPYC).", "rev-vdW-DF2 search for a saddle and its ends in our DFT code, with the learned potential PET-MAD choosing the steps (81 atoms): 2,126 s on 16 vCPUs (Intel Xeon).", "r²SCAN+rVV10 single point on a slab in our DFT code, with a search for lower electronic states, 2 runs (76 to 81 atoms): 166 to 254 s each on 16 vCPUs (AMD EPYC).", "optB88-vdW single point on a slab in our DFT code, with a search for lower electronic states, 2 runs (76 to 81 atoms): 41 to 64 s each on 16 vCPUs (AMD EPYC).", "RPBE single point on a slab in our DFT code, with a search for lower electronic states, 2 runs (76 to 81 atoms): 73 to 90 s each on 16 vCPUs (Intel Xeon).", "rev-vdW-DF2 force constants of an adsorbate by finite differences in our DFT code (81 atoms): 3,242 s on 16 vCPUs (Intel Xeon)."]}